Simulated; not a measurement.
{"material": "SnSe on SnS", "family": "stacked monolayers of unlike semiconductors", "design": {"first": "SnS", "second": "SnSe"}, "what": "The band offsets of one monolayer on another. The barrier for an electron is the second sheet's conduction edge less the first's, and for a hole the first's valence edge less the second's. Where a sheet's two faces are of different elements, the one named last faces the other sheet. A polar sheet's free structure may be given either way up. No sheet's stability was tested. Structures are Cartesian, in Å.", "method": "Each free sheet is relaxed in r²SCAN+rVV10 within its structure type, after a rough relaxation in PBEsol. Its band edges against the vacuum are HSE06's, with r²SCAN's shift by spin–orbit coupling. A slightly strained common cell, relaxed in r²SCAN+rVV10, adds the dipole that joining makes. It stands for a twisted or incommensurate stack, on which the spacing and binding depend. The sheets' mixing of states and screening of each other are left out, as are excitons, and an alloy is one ordered cell. All is in VASP, without spin polarisation.", "check_against_measurements": {"summary": "No barrier for electrons was scored against a measurement in this family. Five between dichalcogenides of Mo, W or Pt were missed by 0.07 eV on average (Baranowski 2017, Li 2021, Catanzaro 2023, Zhao 2024, Zhang 2025). The one that was found for another sheet, from MoS₂ into BN, is converted from two measurements for holes that disagree (Xing 2020, Huberich 2026), and the calculation is 1.3 eV under their mean. The barrier for holes failed its check, mostly through doubtful measurements that it missed by up to 2.8 eV, as from WSe₂ into SnS₂ (Zribi 2019). It was 0.4 to 0.5 eV too small into BN from three dichalcogenides (Ulstrup 2019, Sushko 2020, Magorrian 2022), and 0.4 too large from MoSe₂ into PbI₂ (Xiao 2020). From WS₂ into GaS it is 0.97 eV, against 0.58 for stoichiometric GaS and 0.92 for a sulphur-poor film (Lu 2021). The least change below is a guess from those misses. No binding energy was checked.", "properties": {"barrier for electrons": {"bar": "unchecked", "least_change_taken_as_resolved": "0.6 eV"}}, "failed": {"barrier for holes": "an error in a change of 1.12 eV, against a bar of 0.35 and 1.07 for predicting no change, mostly through three doubtful measurements among nine"}}, "caution": "Some of these results are doubtful; see the notes after them.", "first": {"name": "SnS", "formula": "SnS", "structure_type": "puckered, like black phosphorus", "edges_against_the_facing_vacuum_eV": {"r2SCAN": {"valence": -4.925, "conduction": -3.03}, "HSE06": {"valence": -5.128, "conduction": -2.912}, "HSE06_with_spin_orbit_shift": {"valence": -5.123, "conduction": -2.997}}, "edges_in_this_cell's_zone": ["0.56 Å⁻¹ from Γ", "0.66 Å⁻¹ from Γ"], "gap_eV": 2.126, "least_direct_gap_eV": 2.324, "vacuum_rise_from_far_to_facing_side_eV": -0.0, "before_relaxing": {"symbols": ["Sn", "S", "Sn", "S"], "cell": [[4.026, 0.0, 0.0], [0.0, 4.4408, 0.0], [0.0, 0.0, 16.5864]], "positions": [[0.0, 0.177632, 9.5864], [2.013, 2.042768, 9.5864], [2.013, 2.398032, 7.0], [0.0, -0.177632, 7.0]]}, "relaxed": {"symbols": ["Sn", "S", "Sn", "S"], "cell": [[3.966142, 0.0, 0.0], [0.0, 4.347258, 0.0], [0.0, 0.0, 16.953471]], "positions": [[0.0, 0.215361, 9.953471], [1.983071, 1.958268, 9.53263], [1.983071, 2.38899, 7.0], [0.0, 4.131897, 7.420841]]}}, "second": {"name": "SnSe", "formula": "SnSe", "structure_type": "puckered, like black phosphorus", "edges_against_the_facing_vacuum_eV": {"r2SCAN": {"valence": -4.606, "conduction": -3.235}, "HSE06": {"valence": -4.74, "conduction": -3.15}, "HSE06_with_spin_orbit_shift": {"valence": -4.735, "conduction": -3.224}}, "edges_in_this_cell's_zone": ["0.56 Å⁻¹ from Γ", "0.63 Å⁻¹ from Γ"], "gap_eV": 1.51, "least_direct_gap_eV": 1.711, "vacuum_rise_from_far_to_facing_side_eV": -0.0, "before_relaxing": {"symbols": ["Sn", "Se", "Sn", "Se"], "cell": [[4.2735, 0.0, 0.0], [0.0, 4.7138, 0.0], [0.0, 0.0, 16.7454]], "positions": [[0.0, 0.188552, 9.7454], [2.13675, 2.168348, 9.7454], [2.13675, 2.545452, 7.0], [0.0, -0.188552, 7.0]]}, "relaxed": {"symbols": ["Sn", "Se", "Sn", "Se"], "cell": [[4.174051, 0.0, 0.0], [0.0, 4.486078, 0.0], [0.0, 0.0, 16.911539]], "positions": [[0.0, 0.180593, 9.911539], [2.087026, 2.062446, 9.670984], [2.087026, 2.423632, 7.0], [0.0, 4.305485, 7.240555]]}}, "alignment": "type I, with both carriers lowest in SnSe", "barriers_from_first_into_second_eV": {"electron": -0.202, "hole": -0.414}, "stack": {"principal_strains": [[0.0067, -0.0053], [0.0054, -0.0066]], "spacing_A": 3.242, "rigid_binding_meV_per_A2": 22.43, "rise_of_second_sheet_by_the_dipole_eV": 0.025, "before_relaxing": {"symbols": ["Sn", "S", "Sn", "S", "Sn", "S", "Sn", "S", "Sn", "S", "Sn", "S", "Sn", "S", "Sn", "S", "Sn", "S", "Sn", "S", "Sn", "S", "Sn", "S", "Sn", "S", "Sn", "S", "Sn", "S", "Sn", "S", "Sn", "S", "Sn", "S", "Sn", "S", "Sn", "S", "Sn", "S", "Sn", "S", "Sn", "S", "Sn", "S", "Sn", "S", "Sn", "S", "Sn", "Se", "Sn", "Se", "Sn", "Se", "Sn", "Se", "Sn", "Se", "Sn", "Se", "Sn", "Se", "Sn", "Se", "Sn", "Se", "Sn", "Se", "Sn", "Se", "Sn", "Se", "Sn", "Se", "Sn", "Se", "Sn", "Se", "Sn", "Se", "Sn", "Se", "Sn", "Se", "Sn", "Se", "Sn", "Se", "Sn", "Se", "Sn", "Se", "Sn", "Se", "Sn", "Se"], "cell": [[9.516843, 0.0, 0.0], [-3.450418, 23.583335, 0.0], [0.0, 0.0, 24.22101]], "positions": [[0.669802, 21.679362, 9.953471], [1.411034, 19.137948, 9.53263], [1.799992, 18.958208, 7.0], [4.206585, 20.044999, 7.420841], [4.595543, 19.86526, 9.953471], [5.336775, 17.323845, 9.53263], [5.725733, 17.144106, 7.0], [-1.384517, 18.230897, 7.420841], [-0.995559, 18.051157, 9.953471], [-0.254327, 15.509743, 9.53263], [0.134631, 15.330003, 7.0], [2.541224, 16.416794, 7.420841], [2.930182, 16.237054, 9.953471], [3.671414, 13.69564, 9.53263], [4.060372, 13.5159, 7.0], [6.466965, 14.602691, 7.420841], [6.855923, 14.422952, 9.953471], [7.597155, 11.881537, 9.53263], [-1.53073, 11.701798, 7.0], [0.875863, 12.788588, 7.420841], [1.264821, 12.608849, 9.953471], [2.006053, 10.067434, 9.53263], [2.395011, 9.887695, 7.0], [4.801604, 10.974486, 7.420841], [5.190562, 10.794746, 9.953471], [5.931794, 8.253332, 9.53263], [6.320752, 8.073592, 7.0], [-0.789498, 9.160383, 7.420841], [-0.40054, 8.980644, 9.953471], [0.340692, 6.439229, 9.53263], [0.72965, 6.25949, 7.0], [3.136243, 7.34628, 7.420841], [3.525201, 7.166541, 9.953471], [4.266433, 4.625126, 9.53263], [4.655391, 4.445387, 7.0], [7.061984, 5.532178, 7.420841], [7.450942, 5.352438, 9.953471], [8.192174, 2.811024, 9.53263], [8.581132, 2.631284, 7.0], [1.470882, 3.718075, 7.420841], [1.85984, 3.538336, 9.953471], [2.601072, 0.996921, 9.53263], [2.99003, 0.817182, 7.0], [5.396623, 1.903972, 7.420841], [5.785581, 1.724233, 9.953471], [3.076395, 22.766153, 9.53263], [3.465353, 22.586414, 7.0], [9.322364, 0.08987, 7.420841], [-3.255939, 23.493465, 9.953471], [-2.514707, 20.952051, 9.53263], [-2.125749, 20.772311, 7.0], [0.280844, 21.859102, 7.420841], [2.785611, 21.629827, 14.309471], [1.853302, 18.99837, 14.550026], [2.027307, 18.68191, 17.22101], [4.772816, 18.015731, 16.980455], [4.946821, 17.699271, 14.309471], [4.014513, 15.067814, 14.550026], [4.188517, 14.751354, 17.22101], [6.934026, 14.085175, 16.980455], [7.108031, 13.768716, 14.309471], [6.175723, 11.137258, 14.550026], [6.349728, 10.820798, 17.22101], [-0.421606, 10.154619, 16.980455], [-0.892206, 19.664549, 14.309471], [-1.824514, 17.033092, 14.550026], [-1.650509, 16.716632, 17.22101], [1.095, 16.050453, 16.980455], [1.269005, 15.733993, 14.309471], [0.336696, 13.102536, 14.550026], [0.510701, 12.786076, 17.22101], [3.25621, 12.119897, 16.980455], [3.430215, 11.803438, 14.309471], [2.497906, 9.17198, 14.550026], [2.671911, 8.855521, 17.22101], [5.41742, 8.189341, 16.980455], [5.591425, 7.872882, 14.309471], [4.659117, 5.241424, 14.550026], [4.833121, 4.924965, 17.22101], [7.57863, 4.258786, 16.980455], [7.752635, 3.942326, 14.309471], [6.820327, 1.310868, 14.550026], [6.994331, 0.994409, 17.22101], [9.73984, 0.32823, 16.980455], [-0.247602, 9.83816, 14.309471], [8.336933, 7.206702, 14.550026], [8.510938, 6.890243, 17.22101], [1.739604, 6.224063, 16.980455], [1.913609, 5.907604, 14.309471], [0.9813, 3.276146, 14.550026], [1.155305, 2.959687, 17.22101], [3.900814, 2.293508, 16.980455], [4.074819, 1.977048, 14.309471], [-0.307908, 22.928925, 14.550026], [-0.133903, 22.612466, 17.22101], [2.611606, 21.946287, 16.980455], [-3.053416, 23.595105, 14.309471], [5.531119, 20.963647, 14.550026], [5.705124, 20.647188, 17.22101], [-1.06621, 19.981009, 16.980455]]}, "relaxed": {"symbols": ["Sn", "S", "Sn", "S", "Sn", "S", "Sn", "S", "Sn", "S", "Sn", "S", "Sn", "S", "Sn", "S", "Sn", "S", "Sn", "S", "Sn", "S", "Sn", "S", "Sn", "S", "Sn", "S", "Sn", "S", "Sn", "S", "Sn", "S", "Sn", "S", "Sn", "S", "Sn", "S", "Sn", "S", "Sn", "S", "Sn", "S", "Sn", "S", "Sn", "S", "Sn", "S", "Sn", "Se", "Sn", "Se", "Sn", "Se", "Sn", "Se", "Sn", "Se", "Sn", "Se", "Sn", "Se", "Sn", "Se", "Sn", "Se", "Sn", "Se", "Sn", "Se", "Sn", "Se", "Sn", "Se", "Sn", "Se", "Sn", "Se", "Sn", "Se", "Sn", "Se", "Sn", "Se", "Sn", "Se", "Sn", "Se", "Sn", "Se", "Sn", "Se", "Sn", "Se", "Sn", "Se"], "cell": [[9.516843, 0.0, 0.0], [-3.450418, 23.583335, 0.0], [0.0, 0.0, 23.141223]], "positions": [[0.667515, 21.662097, 9.978415], [1.428607, 19.124989, 9.542545], [1.797476, 18.960818, 7.007794], [4.210728, 20.049621, 7.426309], [4.574462, 19.863242, 9.977551], [5.36338, 17.323894, 9.554358], [5.718987, 17.14434, 7.002419], [-1.384273, 18.229243, 7.411706], [-0.994126, 18.049486, 9.953296], [-0.254393, 15.503855, 9.58492], [0.130551, 15.334838, 7.031618], [2.547964, 16.418562, 7.424138], [2.943472, 16.241625, 9.962335], [3.690446, 13.708359, 9.557783], [4.047524, 13.512689, 7.009259], [6.479308, 14.599256, 7.342048], [6.814909, 14.451006, 9.910729], [7.598461, 11.88723, 9.594123], [-1.543068, 11.712599, 7.035968], [0.872863, 12.79615, 7.415381], [1.265431, 12.603873, 9.965677], [2.003065, 10.051526, 9.56088], [2.388409, 9.886451, 7.019327], [4.797318, 10.975263, 7.42091], [5.184705, 10.792499, 9.965957], [5.947636, 8.261245, 9.551264], [6.314595, 8.061873, 7.00136], [-0.791577, 9.166282, 7.38615], [-0.41016, 8.958494, 9.921266], [0.350624, 6.427376, 9.56858], [0.725071, 6.252447, 7.020778], [3.138666, 7.348983, 7.439227], [3.528257, 7.164707, 9.980597], [4.296508, 4.629803, 9.548693], [4.656834, 4.451251, 7.007215], [7.077966, 5.532865, 7.404476], [7.422222, 5.373137, 9.967701], [8.207658, 2.809883, 9.584782], [8.567541, 2.642692, 7.023999], [1.472395, 3.713966, 7.405265], [1.867618, 3.548416, 9.954516], [2.58787, 0.994403, 9.575276], [2.986362, 0.815459, 7.027077], [5.397486, 1.907719, 7.41364], [5.794047, 1.720551, 9.95405], [3.086309, 22.769764, 9.549007], [3.451589, 22.576073, 7.0], [9.325663, 0.091416, 7.335352], [-3.286665, 23.48235, 9.883119], [-2.511312, 20.941387, 9.570822], [-2.133664, 20.769222, 7.023337], [0.279171, 21.860616, 7.434835], [2.797671, 21.624742, 13.165908], [1.842431, 18.96486, 13.411371], [2.036505, 18.691453, 16.098725], [4.75863, 18.015362, 15.862521], [4.949781, 17.699201, 13.180528], [4.018886, 15.053314, 13.40135], [4.193036, 14.764535, 16.095946], [6.913411, 14.080589, 15.946685], [7.136215, 13.762795, 13.264644], [6.166679, 11.115469, 13.433667], [6.362447, 10.825511, 16.123868], [-0.438083, 10.146814, 15.933926], [-0.875952, 19.669358, 13.163118], [-1.846229, 17.008568, 13.42267], [-1.63256, 16.731037, 16.114556], [1.081781, 16.045584, 15.875871], [1.276697, 15.75704, 13.179607], [0.332293, 13.091181, 13.460873], [0.530959, 12.794123, 16.140371], [3.242299, 12.116303, 15.844867], [3.436737, 11.795716, 13.156535], [2.481839, 9.151305, 13.406597], [2.687119, 8.866444, 16.093706], [5.404533, 8.182893, 15.865091], [5.602724, 7.874758, 13.177848], [4.656294, 5.221546, 13.414211], [4.837499, 4.933653, 16.101218], [7.559923, 4.260886, 15.876629], [7.771454, 3.928567, 13.201757], [6.820783, 1.280994, 13.414504], [6.99938, 1.004351, 16.113637], [0.203473, 0.321276, 15.994164], [-0.238747, 9.887305, 13.223933], [8.329599, 7.217019, 13.395928], [-0.989192, 6.911007, 16.087224], [1.726042, 6.222806, 15.850332], [1.9247, 5.912656, 13.161007], [0.960178, 3.248075, 13.454464], [1.174089, 2.968613, 16.141223], [3.886874, 2.285022, 15.864011], [4.085455, 1.993977, 13.166668], [-0.312624, 22.924791, 13.424147], [-0.118114, 22.624767, 16.105852], [2.595485, 21.94303, 15.851954], [0.416147, 0.054285, 13.288439], [5.524355, 20.979858, 13.415819], [5.726047, 20.659101, 16.100046], [-1.07942, 19.974963, 15.855854]]}}, "notes_on_the_results": {"warnings": ["One barrier is too near zero for this method to settle the type of alignment."]}, "run_times": ["r²SCAN+rVV10 relaxation of a free sheet in VASP, on 8×8 k-points, 2 runs (4 atoms): 1,563 to 1,652 s each on 16 vCPUs (AMD EPYC).", "r²SCAN and HSE06 bands of a free sheet in VASP, on 12×12 k-points (4 atoms): 526 s on 16 vCPUs (AMD EPYC).", "r²SCAN bands of a free sheet with spin–orbit coupling in VASP, on 36×36 k-points (4 atoms): 2,094 s on 16 vCPUs (AMD EPYC).", "r²SCAN and HSE06 bands of a free sheet in VASP, on 12×10 k-points (4 atoms): 305 s on 16 vCPUs (AMD EPYC).", "r²SCAN bands of a free sheet with spin–orbit coupling in VASP, on 36×30 k-points (4 atoms): 1,364 s on 16 vCPUs (AMD EPYC).", "r²SCAN+rVV10 search for the stack's spacing in VASP, on 3×1 k-points (100 atoms): 8,400 s on 60 vCPUs (AMD EPYC).", "r²SCAN+rVV10 relaxation of the stack in VASP, on 3×1 k-points (100 atoms): 1,790 s on 60 vCPUs (Intel Xeon).", "r²SCAN+rVV10 energy and dipole of the stack in VASP, on 3×1 k-points (100 atoms): 438 s on 60 vCPUs (Intel Xeon).", "r²SCAN+rVV10 energy and dipole of the stack's lower sheet in VASP, on 3×1 k-points (52 atoms): 677 s on 60 vCPUs (AMD EPYC).", "r²SCAN+rVV10 energy and dipole of the stack's upper sheet in VASP, on 3×1 k-points (48 atoms): 386 s on 60 vCPUs (Intel Xeon)."]}